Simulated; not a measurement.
{"formula": "Sr2ScTaO6", "space_group": "P2_1/c", "property": "band gap under pressure", "method": {"name": "r²SCAN, from cells of slightly less and more volume with the shape and atoms relaxed, at 0 K", "program": "dft", "known_error": "In our tests of r²SCAN on nine mostly stiff crystals without moments, the gap's dE/d ln V was on average 1.0 eV from the measured one and its dE/dP 7 meV per GPa, though a soft crystal's error per GPa can be many times that."}, "notes": ["The slopes leave out spin–orbit coupling, which can change them.", "The remaining notes are on the crystal's structure and ground state.", "In a wide-gap oxide of Ti, V, Nb, Ta, Mo or W, the gap in r²SCAN is typically 0 to 15% below the measured edge of absorption, by our tests."], "values": {"gap_slope_with_pressure_meV_per_GPa": 17.6, "gap_slope_with_log_volume_eV": -2.89, "least_direct_gap_slope_with_log_volume_eV": -3.01, "hydrostatic_bulk_modulus_GPa": 165}, "structure": {"cell": {"a": 5.703, "b": 5.704, "c": 9.862, "beta": 125.28}, "sites": [["Sr", "4e", 0.2539, 0.0201, 0.7499], ["Sc", "2a", 0, 0, 0], ["Ta", "2d", 0.5, 0, 0.5], ["O", "4e", 0.197, 0.0098, 0.2569], ["O", "4e", 0.2619, 0.7173, 0.0309], ["O", "4e", 0.3153, 0.2299, 0.0316]], "relaxed_in": "r²SCAN", "starting_structure": "a calculated one from the Materials Project"}, "ground_state": {"method": "r²SCAN", "program": "dft", "energy_above_hull_meV_per_atom": 0, "band_gap_eV": 4.03, "band_gap_with_spin_orbit_eV": 3.97, "magnetic_order": "none"}, "notes_on_the_results": {"notes": ["With 2% less and more volume (steps of 0.02 in ln V), and the shape and atoms relaxed, the pressure changes by +3.44 and −3.15 GPa, which is a bulk modulus of 165 GPa. Each 1% of volume changes a by 0.31%, b by 0.35% and c by 0.33%, and the angles too.", "The r²SCAN gap changes by +58 meV when squeezed and by −58 meV when stretched, so dE/d ln V is −2.89 eV and dE/dP is 17.6 meV per GPa.", "The least direct gap changes by +60 meV when squeezed and by −61 meV when stretched, so its dE/d ln V is −3.01 eV and its dE/dP is 18.3 meV per GPa."]}, "run_times": {"this_property": ["r²SCAN relaxation in a fixed cell, 7 runs (20 atoms, 150 k-points): from 15 s (2 steps) to 26 s (4 steps) on 16 vCPUs (AMD EPYC), summing to 2.4 min.", "r²SCAN single point with band energies, 3 runs (20 atoms, 36 k-points, bands at 59 k-points): 10 to 11 s each on 16 vCPUs (AMD EPYC), summing to 31 s.", "Together these used 47 vCPU-minutes."]}}